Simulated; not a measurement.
{"formula": "ScPd7Ge2", "space_group": "I4/mmm", "property": "plasma frequency and Fermi velocity", "method": {"name": "r²SCAN", "program": "The DFT code and BoltzTraP2 26.3.1", "known_error": "In our tests on 28 metals, its plasma frequencies missed the measured ones by 13% in the median and were mostly too high, most of all in the magnets Fe and FeSn, at 1.7 and 2.6 times the measured."}, "notes": ["BoltzTraP2 interpolated the bands from 157 irreducible k-points. The sums over the Fermi surface are at 300 K, without spin–orbit coupling. The plasma frequency is Drude's, unscreened. All electrons are taken to have one mean free path λ, which isn't calculated. Correlations that make electrons heavier are left out."], "values": {"plasma_frequency_eV": 3.96, "rms_fermi_velocity_1e5_m_per_s": 5.83, "resistivity_times_mean_free_path_1e-16_ohm_m2": 19.9, "lowest_plasma_frequency_eV": 3.8, "highest_plasma_frequency_eV": 4.04, "resistivity_times_mean_free_path_along_best_axis_1e-16_ohm_m2": 19.5, "resistivity_times_mean_free_path_along_worst_axis_1e-16_ohm_m2": 20.6}, "structure": {"cell": {"a": 4.011, "c": 20.015}, "sites": [["Sc", "2a", 0, 0, 0], ["Pd", "2b", 0, 0, 0.5], ["Pd", "4d", 0, 0.5, 0.25], ["Pd", "8g", 0, 0.5, 0.1001], ["Ge", "4e", 0, 0, 0.3272]], "relaxed_in": "r²SCAN", "starting_structure": "a calculated one from the Alexandria database"}, "ground_state": {"method": "r²SCAN", "program": "dft", "energy_above_hull_meV_per_atom": 32, "magnetic_order": "none"}, "notes_on_the_results": {"notes": ["The plasma frequency is 4.04 eV in the ab plane and 3.80 along c, with a root mean square of 3.96. On their own k-mesh, these sums have 0.29 states per eV and atom at the Fermi level.", "The resistivity times λ is 19.5 × 10⁻¹⁶ Ω m² in the ab plane and 20.6 along c, with a harmonic mean of 19.9."]}, "run_times": {"this_property": ["r²SCAN single point with band energies (10 atoms, 288 k-points, bands at 60 k-points): 22 s on 4 vCPUs (AMD EPYC).", "r²SCAN single point with band energies, 2 runs (10 atoms, 288 k-points): 11 s (bands at 157 k-points) and 26 s (bands at 320 k-points) on 16 vCPUs (AMD EPYC).", "BoltzTraP2, band interpolation and Boltzmann transport, 2 runs (10 atoms, 5 bands): 9 s (60 irreducible k-points) and 10 s (157 irreducible k-points) on 4 vCPUs (AMD EPYC).", "Together these used 13 vCPU-minutes."]}}